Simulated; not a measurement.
{"material": "amorphous B₅₉Si₄₁ oxide", "nominal_atomic_percent": {"B": 21.81, "O": 63.03, "Si": 15.16}, "how_its_cells_were_made": "The learned potential PET-MAD-S 1.6 cooled 6 melts of about 100 atoms (starting temperature 4100 to 4500 K) at 110 to 120 K/ps, with its pressure corrected to DFT's, to 45% of their starting temperature, and then to 300 K in a few ps. VASP, in r²SCAN+rVV10 without spin, then relaxed each glass's atoms and volume at 0 K. Springs kept the hot anions from pairing. So fast a quench leaves more disorder than a real glass has, and the composition may really crystallise or unmix.", "caution": "Some of these results are doubtful; see the notes after them.", "cell": "Number 2 of 6. One cell's values scatter about the glass's.", "atoms_in_the_cell": {"B": 22, "O": 63, "Si": 15}, "structure": {"method": "A learned potential's quench, last relaxed in r²SCAN+rVV10 by our DFT code.", "cubic_cell_side_angstrom": 11.025, "positions_angstrom": {"B": [[6.58, 9.02, 7.91], [0.71, 1.24, 10.24], [10.59, 4.2, 3.43], [3.99, 5.46, 2.97], [6.14, 10.0, 5.65], [10.26, 9.57, 8.48], [6.5, 2.23, 4.55], [4.42, 2.85, 0.21], [3.0, 5.27, 5.27], [3.82, 10.77, 6.01], [2.54, 0.93, 4.21], [9.91, 10.95, 3.46], [4.22, 4.67, 7.24], [3.69, 10.82, 8.32], [6.09, 9.2, 3.31], [10.26, 6.76, 2.92], [5.91, 6.05, 1.5], [5.54, 1.95, 2.36], [6.59, 5.01, 10.67], [5.93, 6.65, 7.36], [1.08, 6.9, 5.79], [1.76, 7.18, 10.16]], "O": [[1.57, 1.87, 4.09], [9.51, 5.77, 8.4], [6.89, 8.85, 2.27], [9.01, 1.24, 7.53], [10.07, 1.09, 4.13], [5.61, 2.52, 3.63], [8.46, 8.28, 0.24], [5.51, 5.62, 0.26], [10.88, 3.41, 2.36], [8.22, 2.17, 9.74], [10.81, 9.92, 3.6], [7.08, 3.93, 0.31], [3.14, 4.51, 6.41], [4.77, 9.37, 3.06], [1.37, 0.05, 10.37], [2.05, 6.24, 5.08], [7.1, 5.44, 9.5], [3.22, 0.5, 3.09], [0.46, 7.38, 2.83], [4.7, 2.59, 1.52], [1.75, 8.54, 10.22], [2.75, 6.46, 10.78], [5.05, 10.81, 5.44], [5.75, 7.94, 7.74], [6.37, 1.71, 8.01], [9.18, 7.57, 2.71], [4.64, 3.7, 8.09], [8.05, 3.74, 7.66], [2.27, 9.11, 3.44], [8.83, 10.79, 2.62], [3.11, 9.89, 1.04], [5.15, 6.11, 2.62], [3.01, 5.18, 2.09], [5.07, 2.19, 10.24], [3.68, 10.23, 9.55], [7.35, 2.0, 5.39], [3.82, 1.16, 8.17], [6.32, 0.85, 2.12], [10.71, 3.63, 4.67], [10.89, 10.44, 7.65], [3.48, 3.79, 10.9], [8.49, 1.99, 1.31], [2.77, 0.39, 5.45], [10.21, 8.25, 8.17], [3.9, 5.08, 4.28], [7.68, 10.75, 0.21], [0.63, 8.1, 5.31], [7.24, 6.38, 1.59], [10.12, 5.47, 3.29], [3.61, 10.08, 7.19], [0.57, 6.35, 6.92], [6.65, 9.34, 4.56], [4.81, 5.9, 7.22], [0.28, 1.74, 6.41], [9.71, 3.9, 0.04], [6.74, 9.89, 6.88], [1.11, 4.64, 0.42], [9.6, 10.03, 9.59], [0.18, 1.65, 9.04], [0.59, 2.02, 0.32], [0.77, 6.54, 9.48], [7.2, 6.18, 7.09], [7.15, 9.23, 9.13]], "Si": [[8.21, 9.56, 10.29], [7.84, 0.54, 1.59], [0.14, 2.06, 4.84], [10.61, 1.02, 7.67], [0.77, 8.66, 3.79], [3.36, 9.97, 2.63], [7.9, 2.21, 8.16], [8.01, 5.27, 8.15], [10.77, 6.75, 8.25], [4.96, 2.21, 8.61], [7.97, 7.8, 1.71], [2.66, 5.03, 0.52], [2.48, 9.93, 10.59], [8.38, 3.0, 0.06], [0.07, 3.49, 0.77]]}}, "density": {"method": "The volume that VASP's r²SCAN+rVV10 gave after the learned potential's quench.", "known_error": "It was 4% from the measured density (root mean square) in 45 oxide glasses and dense films.", "g_per_cm3": 2.07}, "thermal_conductivity": {"method": "Calculated by the harmonic theory of Allen and Feldman, in r²SCAN+rVV10 without spin, by our plane-wave PAW DFT code. That relaxed the cell's atoms again at its volume, to 0.003 eV/Å, and found its force constants by perturbation theory, at 500 eV and Γ. They were interpolated to 4×4×4 wavevectors, with the long-ranged forces of the Born charges. A mode's diffusivity sums its couplings to the others by the heat flux, and we gave that sum's delta function a Gaussian's standard deviation of 1.8 meV, which is four spacings of the lower half of the modes. The modes have Bose–Einstein statistics, and the structure is frozen at every temperature. Anharmonicity, the long free paths of sound waves, any electrons' heat and a film's interfaces are left out.", "known_error": "It usually reads low, and it failed its check on films. For about 55 bulk oxide glasses at room temperature, it gave a median 0.8 of the measured value, and 0.65 to 1.1 for eight in ten. About a quarter of those were measured as diffusivities, which we multiplied by our own heat capacities. For 19 oxide and nitride films the median was 0.8 too, but that range was 0.5 to 1.6, and it predicted the changes between one laboratory's films no better than assuming none. In–Zn and In–Ga–Zn oxides read 0.45 to 0.75, and no oxide of Hf or Zr could be checked. Other temperatures are nearly unchecked, and the cold values can be much lower still, as Si₃N₄'s was at 100 K.", "cautions": ["Some of these results are doubtful; see the notes after them."], "at_300_k_w_per_m_k": 0.775, "along_x_y_and_z_at_300_k_w_per_m_k": [0.77, 0.702, 0.854], "by_temperature_w_per_m_k": {"100 K": 0.406, "150 K": 0.539, "200 K": 0.639, "250 K": 0.715, "300 K": 0.775, "400 K": 0.866, "500 K": 0.929, "600 K": 0.975}, "notes_on_the_results": {"cautions": ["In this cell, some interpolated modes away from Γ are imaginary, and are left out."]}}, "dielectric_response": {"method": "Perturbation theory in r²SCAN+rVV10 by our DFT code, on a shifted 2×2×2 mesh, with the ions' part from the harmonic modes at Γ. One soft mode can dominate that part in a cell.", "known_error": "These weren't themselves checked against measurements. In 356 oxide cells both constants were a median 2% above those of a method in VASP, whose static constant erred by about 25% against measured oxides. That one was 1.6 to 1.8 times too high for five of nine films with much La or Zr, and only 0.4 to 0.6 of the four highest measured constants, those of Nb₂O₅, SrTa₂O₆, LaLuO₃ and a bismuth borate.", "electronic_dielectric_constant": 2.19, "static_dielectric_constant": 3.77, "mean_born_charges_e": {"B": 2.25, "O": -1.59, "Si": 3.36}}, "notes_on_the_results": {"caution": ["In this cell, as last relaxed in r²SCAN+rVV10 by our DFT code, boron has only two neighbours within 2 Å at 1 of 22 sites. The learned potential's fast quench often leaves such atoms, which a real glass needn't have. In r²SCAN+rVV10, cells with them typically have a harmonic mode at 1,800 to 2,100 cm⁻¹, which cells without them lack."]}, "run_times": ["r²SCAN+rVV10 relaxation, perturbation theory with a field and Allen–Feldman sums in our DFT code (100 atoms): 390 s on 16 vCPUs (AMD EPYC)."]}